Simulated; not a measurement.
{"formula": "Tl3Cd2I7", "space_group": "Pbam", "property": "band gap", "method": {"name": "HSE06, without phonons or spin–orbit coupling, but for the values that name the coupling", "program": "dft", "known_error": "In our tests on 150 semiconductors to which it gave 1 to 4 eV, HSE06 missed the measured gap by 0.3 eV on average, and was up to about 1 eV too narrow in ionic ones."}, "notes": ["HSE06's band edges were sought on its k-mesh, at points where the ground state's bands lie at or near their edges, and where its own levels pointed to a narrower gap. So a place that symmetry doesn't fix is usually taken from those bands, and is only rough.", "The change that spin–orbit coupling makes to the gap is from HSE06 made self-consistent with it.", "HSE06's band edges weren't searched for again with the coupling, so its gap with that may really be narrower.", "In our tests on five halides of Tl or Pb, HSE06's gap with the coupling was 0.4 to 1.0 eV narrower than the measured one.", "Coordinates of k are in the reciprocal axes of the conventional cell."], "caution": "The crystal's structure or ground state is in some doubt; see the notes after the results.", "structure": {"cell": {"a": 13.508, "b": 14.867, "c": 4.533}, "sites": [["Tl", "2a", 0, 0, 0], ["Tl", "4g", 0.1129, 0.3546, 0], ["Cd", "4h", 0.2253, 0.6051, 0.5], ["I", "2d", 0, 0.5, 0.5], ["I", "4g", 0.1513, 0.6989, 0], ["I", "4h", 0.075, 0.1802, 0.5], ["I", "4h", 0.2011, 0.9306, 0.5]], "relaxed_in": "r²SCAN+rVV10", "starting_structure": "a calculated one from the Materials Project"}, "values": {"band_gap_eV": 2.36, "gap_type": "indirect", "valence_top_at": "zone-boundary point k = (0.5, 0.5, 0)", "conduction_bottom_at": "Γ", "least_direct_gap_eV": 2.59, "least_direct_gap_at": "near k = (0, 0.11, 0)", "band_gap_with_spin_orbit_eV": 2.25, "least_direct_gap_with_spin_orbit_eV": 2.45}, "ground_state": {"method": "r²SCAN+rVV10", "program": "dft", "energy_above_hull_meV_per_atom": 12, "band_gap_eV": 1.97, "band_gap_with_spin_orbit_eV": 1.87, "magnetic_order": "none"}, "notes_on_the_results": {"notes": ["The remaining notes are on the crystal's structure and ground state.", "The ground state's band edges weren't searched for again with spin–orbit coupling, so its gap with that may be too wide."]}, "run_times": {"this_property": ["HSE06 single point with band energies (24 atoms, 10 k-points, bands at 6 k-points): 38 s on 32 vCPUs (Intel Xeon).", "HSE06 single point with band energies (24 atoms, 4 k-points, bands at 2 k-points): 45 s on 16 vCPUs (Intel Xeon).", "HSE06+SOC single point with band energies (24 atoms, 4 k-points, bands at 2 k-points): 88 s on 32 vCPUs (AMD EPYC).", "Together these used 79 vCPU-minutes."]}}